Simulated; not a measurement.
{"material": "Fd-3m HfMo₂(111) on I4/mmm WSi₂(110)", "family": "joints between two conductors", "design": {"substrate": "WSi2", "film": "HfMo2", "fit": 1}, "method": "One abrupt interface between two stoichiometric slabs in vacuum, at 0 K, with the film strained to the substrate. Indices are on the axes of each space group's standard setting. Each crystal was relaxed beforehand in r²SCAN+rVV10 in VASP. The learned potential PET-MAD ranked its faces and endings, and with D3 chose the arrangement, and but for magnetic metals and some other magnets set the film's thinning and inner displacements and each slab's far face, which DFT holds as they are. r²SCAN+rVV10 in our DFT code (PAW, 480 eV, dipole correction) relaxed up to 6 Å on each side of the interface, and the same atoms of each slab alone, for up to three pairs of endings. The values are those of the pair with the highest work of separation less the cost of its two cuts, which is the potential's less what the bare slabs gain in DFT.", "check_against_measurements": {"summary": "The works were compared with published values for 30 pairs. The 6 pairs of solid elements, whose values rest on estimated surface energies, were 0.27 J/m² off (root mean square), but the 24 of a metal on a carbide, nitride or boride, mostly measured as liquid drops and then raised by 28% (the median by which the solid metals' calculated surface energies exceed their liquids' measured surface tensions), were 1.3 J/m² too high on average, and their differences hardly beat predicting none (1.15 against 1.26 J/m²). The work functions of 41 faces, nearly all of elements, were 0.31 eV off, and 0.11 eV too low on average. Works between other compounds, and the distance, are unchecked. About a fifth of the library was added after this comparison: most of its magnets, ordered alloys and semimetals, every crystal of over 24 atoms, and those with Pr, Nd or a noble gas.", "properties": {"work of separation": {"bar": "missed, with an error in a change of 1.18 J/m², against a bar of 0.45 and 1.44 for predicting no change", "least_change_taken_as_resolved": "1.45 J/m²"}, "contact potential": {"bar": "missed, with an error in a change of 0.41 eV, against a bar of 0.30 and 0.82 for predicting no change", "least_change_taken_as_resolved": "0.45 eV"}}}, "warnings": ["Nothing tests how far the two crystals would react in time, or whether this interface could be grown. Other faces, endings or oxygen contents can give very different values."], "substrate": {"formula": "WSi2", "space_group": "I4/mmm", "lattice_lengths_A": [3.204, 3.204, 7.795], "face": "(110)", "cells_in_the_ending": 1, "outer_planes_before_relaxing": "WSi₂, WSi₂ at 2.3 Å", "on_the_relaxed_bare_face": "each element's outermost atom lies at a depth of 0.0 Å for Si and 0.1 Å for W", "bare_work_function_eV": 4.33}, "film": {"formula": "HfMo2", "space_group": "Fd-3m", "lattice_lengths_A": [7.535, 7.535, 7.535], "face": "(111)", "cells_in_the_ending": 1, "outer_planes_before_relaxing": "Mo₃, Hf at 1.6 Å, Mo at 2.2 Å, Hf at 2.7 Å", "on_the_relaxed_bare_face": "each element's outermost atom lies at a depth of 0.0 Å for Mo and 1.6 Å for Hf", "note": "The lattice lengths are the unstrained crystal's, and the bare levels the strained film's.", "bare_work_function_eV": 4.88}, "fit": "3 cells of HfMo₂(111) on 4 of WSi₂(110), with [11-2] along [1-11], in 70.6 Å² and 126 atoms; the film is strained by −1.8% and −2.5% in the plane and +1.9% along its normal", "values": {"work_of_separation_J_per_m2": 4.85, "shortest_distance_across_A": 2.59, "contact_potential_eV": 0.55}, "standard_errors": {"work_of_separation_J_per_m2": 0.04, "contact_potential_eV": 0.51, "shortest_distance_across_A": 0.06}, "definitions": {"work_of_separation_J_per_m2": "The energy to part the interface into two relaxed slabs, with the film still strained.", "shortest_distance_across_A": "The shortest distance between an atom of the substrate and one of the film.", "contact_potential_eV": "The film's work function less the substrate's, on the bare faces that join.", "standard_errors": "Rough allowances for tied endings, a field in a slab, charge in r²SCAN's bands or a semimetal's gap on the k-mesh. They aren't statistical, and leave out the method's own error."}, "search": ["the learned potential PET-MAD, with D3's dispersion, relaxed 30 placings of 3 pairs of endings, and has a work of separation of 4.97 J/m² for this one", "WSi₂ ends, before relaxing and in one cell of its face, in WSi₂, WSi₂ at 2.3 Å", "HfMo₂ ends, before relaxing and in one cell of its face, in Mo₃, Hf at 1.6 Å, Mo at 2.2 Å, Hf at 2.7 Å"], "other_endings": ["in the same DFT with HfMo₂ ending in Hf, Mo at 0.5 Å, Hf at 1.1 Å, Mo₃ at 2.7 Å, which ranks 0.13 J/m² behind: contact potential −0.48 eV and work of separation 4.76 J/m², with a bare work function of 3.85 eV for HfMo₂ and Hf–Si nearest across (its joined cell's furthest atom, of Hf, moved 0.42 Å)", "another pair of endings ties with the first, in this ranking or in the potential's alone, so its values could have come first"], "bonding": "shortest distance across 2.59 Å (Mo–Si, the film's atom first); contacts within 1.17 times their covalent radii and 0.7 Å of both atoms' shortest: Mo–Si 25.5 per nm² at 2.59–2.74 Å, Mo–W 12.7 per nm² at 2.77–2.87 Å", "structure": {"cell_A": [[9.016, 0.0, 0.0], [-4.463, 7.834, 0.0], [0.0, 0.0, 38.4]], "symbols": "W Si Si W Si Si W Si Si W Si Si W Si Si W Si Si W Si Si W Si Si W Si Si W Si Si W Si Si W Si Si W Si Si W Si Si W Si Si W Si Si W Si Si W Si Si W Si Si W Si Si W Si Si W Si Si W Si Si W Si Si Hf Mo Hf Mo Mo Mo Hf Mo Hf Mo Mo Mo Hf Mo Hf Mo Mo Mo Hf Mo Hf Mo Mo Mo Hf Mo Hf Mo Mo Mo Hf Mo Hf Mo Mo Mo Hf Mo Hf Mo Mo Mo Hf Mo Hf Mo Mo Mo Hf Mo Hf Mo Mo Mo", "substrate_atoms": 72, "positions_from_the_learned_potential_A": [[1.14, 1.96, 6.89], [-1.13, 3.28, 6.73], [3.41, 0.64, 6.73], [4.51, 0.0, 9.09], [2.26, 1.31, 9.02], [0.02, 2.61, 9.01], [1.14, 1.96, 11.29], [-1.12, 3.27, 11.29], [3.39, 0.65, 11.29], [0.04, 7.83, 13.54], [2.25, 1.31, 13.53], [0.02, 2.61, 13.54], [1.14, 1.97, 15.78], [-1.12, 3.26, 15.81], [3.38, 0.66, 15.76], [-4.41, 7.83, 18.0], [2.26, 1.28, 18.04], [0.04, 2.62, 18.07], [-1.09, 5.88, 6.89], [-3.37, 7.2, 6.73], [1.18, 4.56, 6.73], [2.28, 3.92, 9.09], [0.03, 5.22, 9.02], [-2.21, 6.53, 9.01], [-1.09, 5.88, 11.29], [-3.35, 7.19, 11.29], [1.16, 4.57, 11.29], [2.28, 3.92, 13.54], [0.02, 5.22, 13.54], [-2.21, 6.52, 13.54], [-1.1, 5.86, 15.79], [-3.34, 7.18, 15.78], [1.15, 4.57, 15.79], [6.76, 3.87, 18.02], [0.06, 5.28, 18.06], [-2.17, 6.58, 18.06], [5.65, 1.96, 6.89], [3.37, 3.28, 6.73], [7.92, 0.64, 6.73], [0.0, 0.0, 9.09], [6.77, 1.31, 9.02], [4.52, 2.61, 9.01], [5.65, 1.96, 11.29], [3.39, 3.27, 11.29], [7.9, 0.65, 11.29], [0.0, 0.0, 13.54], [6.76, 1.31, 13.54], [4.53, 2.61, 13.54], [5.65, 1.96, 15.77], [3.39, 3.27, 15.82], [7.91, 0.65, 15.82], [4.51, 0.01, 17.92], [6.76, 1.28, 18.03], [4.51, 2.59, 18.04], [3.42, 5.88, 6.89], [1.14, 7.2, 6.73], [5.69, 4.56, 6.73], [-2.23, 3.92, 9.09], [4.54, 5.22, 9.02], [2.29, 6.53, 9.01], [3.42, 5.88, 11.29], [1.16, 7.19, 11.29], [5.67, 4.57, 11.29], [6.78, 3.92, 13.55], [4.53, 5.22, 13.54], [2.3, 6.52, 13.53], [3.42, 5.88, 15.78], [1.18, 7.17, 15.76], [5.66, 4.56, 15.81], [2.25, 3.96, 18.0], [4.53, 5.24, 18.07], [2.28, 6.52, 18.05], [6.05, 2.68, 31.67], [0.04, 2.67, 31.24], [7.54, 0.06, 30.69], [5.31, 3.97, 29.05], [-1.46, 2.67, 29.05], [5.3, 1.36, 29.05], [7.54, 0.06, 27.39], [6.05, 2.67, 26.86], [0.04, 2.67, 26.31], [6.8, 1.37, 24.65], [0.02, 0.06, 24.65], [-2.2, 3.98, 24.65], [0.04, 2.67, 23.04], [7.55, 0.06, 22.47], [6.08, 2.72, 21.92], [3.68, 6.48, 20.26], [6.01, 0.06, 20.28], [8.16, 1.46, 20.24], [1.56, 5.29, 31.67], [4.57, 5.28, 31.24], [3.05, 2.67, 30.69], [0.82, 6.59, 29.05], [3.07, 5.28, 29.05], [0.8, 3.97, 29.05], [3.05, 2.67, 27.39], [1.56, 5.28, 26.86], [4.56, 5.28, 26.31], [2.31, 3.97, 24.65], [4.56, 2.67, 24.65], [2.32, 6.58, 24.65], [4.57, 5.28, 23.04], [3.05, 2.67, 22.47], [1.59, 5.23, 21.92], [3.81, 1.33, 20.29], [1.54, 2.48, 20.26], [3.96, 3.9, 20.25], [1.53, 0.07, 31.67], [4.54, 0.06, 31.24], [-1.44, 5.28, 30.69], [0.79, 1.36, 29.05], [3.04, 0.06, 29.05], [-3.69, 6.59, 29.05], [-1.45, 5.28, 27.39], [1.53, 0.06, 26.86], [4.53, 0.06, 26.31], [-2.19, 6.59, 24.65], [0.07, 5.28, 24.65], [2.28, 1.36, 24.65], [4.54, 0.06, 23.03], [-1.44, 5.27, 22.47], [1.48, 0.06, 21.92], [-0.56, 4.05, 20.25], [-2.95, 5.43, 20.24], [-0.67, 6.61, 20.29]], "relaxed_positions_A": [[1.14, 1.96, 6.89], [-1.13, 3.28, 6.73], [3.41, 0.64, 6.73], [4.51, 0.0, 9.09], [2.26, 1.31, 9.02], [0.02, 2.61, 9.01], [1.14, 1.96, 11.29], [-1.12, 3.27, 11.29], [3.39, 0.65, 11.29], [0.04, 7.83, 13.55], [2.25, 1.31, 13.55], [0.02, 2.6, 13.55], [1.14, 1.97, 15.8], [-1.12, 3.26, 15.84], [3.38, 0.66, 15.8], [-4.41, 7.83, 18.02], [2.25, 1.28, 18.11], [0.03, 2.63, 18.1], [-1.09, 5.88, 6.89], [-3.37, 7.2, 6.73], [1.18, 4.56, 6.73], [2.28, 3.92, 9.09], [0.03, 5.22, 9.02], [-2.21, 6.53, 9.01], [-1.09, 5.88, 11.29], [-3.35, 7.19, 11.29], [1.16, 4.57, 11.29], [2.27, 3.92, 13.55], [0.02, 5.22, 13.55], [-2.21, 6.52, 13.55], [-1.1, 5.86, 15.83], [-3.34, 7.18, 15.81], [1.16, 4.57, 15.81], [6.76, 3.87, 18.06], [0.05, 5.28, 18.11], [-2.18, 6.57, 18.11], [5.65, 1.96, 6.89], [3.37, 3.28, 6.73], [7.92, 0.64, 6.73], [0.0, 0.0, 9.09], [6.77, 1.31, 9.02], [4.52, 2.61, 9.01], [5.65, 1.96, 11.29], [3.39, 3.27, 11.29], [7.9, 0.65, 11.29], [0.0, -0.0, 13.55], [6.76, 1.31, 13.55], [4.53, 2.61, 13.55], [5.64, 1.95, 15.8], [3.39, 3.27, 15.84], [7.9, 0.64, 15.84], [4.52, 0.03, 17.98], [6.77, 1.31, 18.09], [4.52, 2.62, 18.09], [3.42, 5.88, 6.89], [1.14, 7.2, 6.73], [5.69, 4.56, 6.73], [-2.23, 3.92, 9.09], [4.54, 5.22, 9.02], [2.29, 6.53, 9.01], [3.42, 5.88, 11.29], [1.16, 7.19, 11.29], [5.67, 4.57, 11.29], [6.78, 3.92, 13.56], [4.53, 5.22, 13.55], [2.3, 6.52, 13.55], [3.42, 5.88, 15.8], [1.18, 7.18, 15.8], [5.67, 4.56, 15.84], [2.24, 3.97, 18.02], [4.54, 5.25, 18.1], [2.28, 6.51, 18.11], [6.07, 2.7, 31.79], [0.06, 2.7, 31.36], [7.56, 0.09, 30.81], [5.33, 4.0, 29.17], [-1.44, 2.69, 29.17], [5.32, 1.39, 29.17], [7.56, 0.09, 27.52], [6.07, 2.69, 26.98], [0.06, 2.69, 26.43], [6.82, 1.4, 24.76], [0.04, 0.09, 24.75], [-2.18, 4.01, 24.76], [0.06, 2.69, 23.09], [7.55, 0.09, 22.57], [6.08, 2.71, 21.96], [3.72, 6.54, 20.31], [6.03, 0.07, 20.36], [8.17, 1.47, 20.31], [1.58, 5.32, 31.79], [4.59, 5.31, 31.36], [3.07, 2.7, 30.81], [0.84, 6.61, 29.17], [3.09, 5.31, 29.17], [0.82, 4.0, 29.17], [3.07, 2.7, 27.52], [1.58, 5.3, 26.98], [4.58, 5.31, 26.43], [2.33, 3.99, 24.75], [4.58, 2.7, 24.76], [2.33, 6.6, 24.76], [4.59, 5.3, 23.09], [3.08, 2.69, 22.57], [1.6, 5.28, 21.94], [3.82, 1.36, 20.36], [1.57, 2.55, 20.31], [3.97, 3.92, 20.31], [1.55, 0.09, 31.79], [4.56, 0.08, 31.36], [-1.42, 5.31, 30.81], [0.81, 1.39, 29.17], [3.06, 0.08, 29.17], [-3.67, 6.61, 29.17], [-1.42, 5.31, 27.52], [1.55, 0.08, 26.98], [4.55, 0.08, 26.43], [-2.18, 6.62, 24.76], [0.09, 5.3, 24.76], [2.3, 1.38, 24.76], [4.55, 0.08, 23.09], [-1.42, 5.31, 22.57], [1.52, 0.09, 21.94], [-0.57, 4.06, 20.31], [-2.93, 5.43, 20.31], [-0.66, 6.62, 20.37]], "largest_force_eV_per_A": 0.033}, "run_times": ["structure search with the learned potential PET-MAD and D3 (126 atoms): 210 s on 16 vCPUs (AMD EPYC).", "r²SCAN+rVV10 relaxation of a slab in our DFT code, 6 runs (54 to 126 atoms): 55 to 1,597 s each on 16 vCPUs (AMD EPYC, Intel Xeon).", "r²SCAN+rVV10 single point of a slab in our DFT code, 5 runs (54 to 126 atoms): 50 to 589 s each on 16 vCPUs (AMD EPYC, Intel Xeon)."]}